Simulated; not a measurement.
{"property": "binding of a point defect to a dislocation", "host": "Si", "host_structure": "diamond-cubic", "dislocation": "Lomer edge dislocation", "burgers_vector": "1/2⟨110⟩, 3.85 Å long", "line": "⟨110⟩", "glide_plane": "{001}", "form": "5/7 ring (rings as seen along the line)", "defect": "Al in place of Si", "series": ["Substitutes for Si, and its vacancy, at the Lomer edge dislocation in Si, by defect", "Al in place of Si at the dislocations of Si, by dislocation", "Substitutional Al at the Lomer edge dislocation in diamond-cubic elements, by host"], "definition": "The defect's energy in the perfect crystal less that at its best place found at the core, each over the same cell without it, so that a positive value means attraction. The defect is defined by the atoms added and removed, and may take any shape. The main value has the Fermi level at the middle of each method's own gap, and on each side the charge that HSE06 makes stable there, among those found. The cores' own bands keep their filling.", "cell": "A periodic cell of 560 atoms, 15.4 Å long along the line, has two straight dislocations of opposite sign. Each lies 19 Å from the nearest other, and the cell was strained to cancel its mean stress, except along the line. One dislocation takes the defect.", "method": "Plane-wave PAW DFT in our DFT code, at 0 K, with no vibrations or spin–orbit coupling. Every run has a cutoff of 330 eV (the middle of its fade, and below the program's default for many elements) and Gaussian smearing of 0.01 eV. r²SCAN relaxed the structures, at its own lattice. The values in HSE06 and a dielectric-dependent r²SCAN hybrid (8.5% exact exchange, which is 1/ε∞ in r²SCAN) are single points on those. Each supercell's energy follows our DFT code's search for lower electronic states, magnetic ones included. The reference is a perfect supercell of 576 atoms with the same length along the line. Forces are under 0.02 eV/Å, at the k-point (¼, ¼, ¼). Charged cells have Kumagai and Oba's correction, with r²SCAN's static permittivity (a mean of 11.7), and the two cells are aligned by the potential at the atoms farthest from the cores. A charge counts only where our own test finds its carriers bound to the defect, and not spread through the cell or along a core. A carrier that only a hybrid's own relaxation would trap is missed.", "search": "At the core the learned potential PET-MAD made 65 relaxations, from unlike sites and from random leaps. At each charge of the main search another learned potential relaxed 45 starts. DFT relaxed 9 structures: the lowest of those and some sites picked for their strain or bonding, and at other charges its own lowest and some with a bond opened. The perfect crystal was searched likewise, with 3 in DFT.", "known_errors": "This kind of calculation missed its small check against measurements. In Si, r²SCAN binds neutral O 44% and neutral B 90% more strongly than measured, and neutral Au 53% more weakly, though measurements average over sites. A weaker check of sites, mostly against images of nitride alloys, passed with 9 of 10: in eight cases in GaN, AlN and diamond (four from one experiment) r²SCAN puts the solute on the observed side of the core, as its size alone would, and in GaN it picks the dislocation that gathers more Al, but not the one that gathers more Mg. Binding energies in other hosts, and the charge levels, are unchecked. In 15 repeats, a cell with 1.8 times the atoms changed r²SCAN's binding by 0.025 eV (3%) on average, and by up to 0.08 eV (20%) for a charged dopant in GaAs. In 5, a longer line changed it by 0.016 eV (1%) on average. In 29 random cases, two searches from different seeds, one twice as wide and neither with exchanges of atoms, gave main values within 0.05 eV in 25. For a vacancy and an interstitial in SiC they differed by 0.6 and 0.7 eV (19 and 66%). In 6 cases the energy at some charge differed by over 0.1 eV, so the other charges and the levels are less sure. On 67 bindings in 14 semiconductors, r²SCAN in VASP differed by 0.024 eV (2%) on average, and at most by 0.18 eV (43%), for Cu in InP. That leaves out five in which VASP ended in another spin state, and those in which it gave no value. In 58 tests of r²SCAN, PBEsol and RPBE on small cells, these settings gave forces within 0.5% of those at 600 eV with the default cores.", "doubts": ["Some of these results are doubtful; see the notes after them."], "charge": {"at_the_core": -1, "in_the_perfect_crystal": -1}, "binding_energy_eV": {"r²SCAN": 0.99, "HSE06": 1.02, "dielectric-dependent r²SCAN hybrid": 1.02}, "agreement": "All find attraction. They span 0.03 eV, or 3% of their mean size.", "by_charge": {"+1": {"r²SCAN at the core": "leaves holes in a band", "r²SCAN in the perfect crystal": "leaves holes in a band"}, "0": {"r²SCAN at the core": "leaves holes in a band", "r²SCAN in the perfect crystal": "leaves holes in a band"}, "−1": {"r²SCAN at the core": "4 Si at 2.48–2.61 Å, 0.0 μB", "r²SCAN in the perfect crystal": "4 Si at 2.41–2.42 Å, 0.0 μB", "binding_eV": {"r²SCAN": 0.99, "HSE06": 1.02}}}, "charge_levels": {"about": "Transitions between the charges that count, in eV above the perfect crystal's valence edge, so with no shallow, hydrogen-like ones. HSE06 has only the charges that r²SCAN makes stable in or near its gap, at the core or in the crystal. The core's are given only within the window in which the clean core stays neutral, as judged by the clean array's bands and by opening a bond to trap two carriers.", "r²SCAN": {"crystal's_gap": 0.77, "in_the_perfect_crystal": "none found", "window": [0.21, 0.54], "at_the_core": "none found", "binding_eV_with_the_Fermi_level_at_the_window's_ends": [0.99, 0.99]}, "HSE06": {"crystal's_gap": 1.15, "in_the_perfect_crystal": "none found", "window": [0.23, 0.93], "at_the_core": "none found", "binding_eV_with_the_Fermi_level_at_the_window's_ends": [1.02, 1.02]}}, "by_place": {"about": "r²SCAN's binding at each unlike place that it relaxed, with the charge −1 there and in the perfect crystal. ", "columns": ["x from the core's middle (Å)", "y", "the clean site's volume (% over the crystal's)", "nearest atoms", "binding (eV)"], "rows": [[0.0, -3.0, 20.7, "4 Si at 2.48–2.61 Å", 0.99], [0.0, -4.5, 9.2, "4 Si at 2.48–2.51 Å", 0.65], [-2.2, -1.9, 10.8, "4 Si at 2.45–2.59 Å", 0.54], [-9.7, -7.5, -0.1, "4 Si at 2.39–2.43 Å", 0.03, "between the dislocations"], [0.0, 4.0, -10.9, "4 Si at 2.35 Å", -0.71]]}, "structures_in_r²SCAN": {"about": "Of the main states. Atoms are given in Å from the guest, with z along the line, and at the core y normal to {001}. The crystal's nearest neighbours are 2.36 Å apart. A Löwdin charge depends on its basis, and suits only a comparison of the two places.", "clean_core": {"period_ang": 3.85, "in_7.70_ang_of_line": {"rings_of_3_4_5_or_7_atoms": {"5": 4, "7": 4}, "atoms_without_their_four_usual_neighbours": {}}, "shortest_and_longest_bonds_ang": {"Si–Si": [2.27, 2.56]}, "least_and_greatest_bond_angle_deg": [96, 129]}, "at_the_core": {"ang_from_the_core's_middle": 3.0, "side": "away from the extra half-plane (stretched)", "clean_site's_Voronoi_volume_percent_over_the_crystal's": 20.7, "clean_site's_neighbours": {"Si": 4}, "electron's_potential_energy_at_the_clean_site_over_the_far_atoms'_eV": -0.7, "nearest_atoms": "4 Si at 2.48–2.61 Å", "ang_off_its_site": 0.04, "host_atoms_that_moved_over_0.3_bonds": 0, "Lowdin_charge_e": 0.06, "moment_added_to_the_cell_muB": 0.0, "charge_correction_eV": 0.06, "atoms": ["Al 0.00 0.00 0.00", "Si 0.00 -1.53 -1.95", "Si 0.00 -1.53 1.95", "Si 2.31 1.20 0.00", "Si -2.31 1.20 0.00", "Si 0.00 -0.07 3.85", "Si 0.00 -0.06 -3.85", "Si 1.95 -2.97 1.94", "Si 1.95 -2.97 -1.94", "Si -1.96 -2.97 1.94", "Si -1.96 -2.97 -1.94", "Si 2.69 2.54 1.92", "Si 2.69 2.54 -1.92", "Si -2.69 2.53 1.92", "Si -2.69 2.53 -1.92", "Si 4.17 -0.26 0.00", "Si -4.18 -0.25 0.00"]}, "in_the_perfect_crystal": {"nearest_atoms": "4 Si at 2.41–2.42 Å", "ang_off_its_site": 0.0, "host_atoms_that_moved_over_0.3_bonds": 0, "Lowdin_charge_e": 0.04, "moment_added_to_the_cell_muB": 0.0, "charge_correction_eV": 0.06, "atoms": ["Al 0.00 0.00 0.00", "Si 1.14 -0.81 1.97", "Si 1.14 -0.81 -1.97", "Si -2.28 -0.81 0.00", "Si 0.00 2.42 0.00", "Si 0.01 -0.01 3.86", "Si 0.01 -0.01 -3.86", "Si -2.25 -3.15 0.00", "Si -3.36 -0.01 1.92", "Si 2.22 3.17 0.00", "Si -1.11 3.17 1.92", "Si 1.12 -3.15 1.94", "Si 3.34 -0.01 1.94", "Si 1.12 -3.15 -1.95", "Si -3.36 -0.01 -1.92", "Si 3.34 -0.01 -1.95", "Si -1.11 3.17 -1.92"]}}, "notes_on_the_results": {"doubts": ["So whatever happens over about 5 Å from a core may owe more to the cell than to a lone dislocation."]}, "run_times": ["r²SCAN relaxation of the host alone in the dipole's cell, with a search for lower electronic states, in our DFT code (560 atoms): 302 s on 32 vCPUs (AMD EPYC).", "a search of a defect's sites and shapes, with the learned potential PET-MAD, 2 runs (560 to 576 atoms): 217 to 306 s each on 16 vCPUs (AMD EPYC).", "r²SCAN relaxation of the defect in the dipole's cell, with a search for lower electronic states, in our DFT code, 9 runs (560 atoms): 420 to 1,440 s each on 32 vCPUs (AMD EPYC, Intel Xeon).", "relaxations with a learned potential, and not DFT, 6 runs (560 to 576 atoms): 3 to 9 s each on one shared H100.", "HSE06 single point of the defect in the dipole's cell, with a search for lower electronic states, in our DFT code (560 atoms): 40 s on one H200.", "HSE06 single point of the host alone in the dipole's cell, with a search for lower electronic states, in our DFT code (560 atoms): 49 s on one H100.", "r²SCAN relaxation of carriers that the clean core traps, in the dipole's cell, with a search for lower electronic states, in our DFT code, 2 runs (560 atoms): 529 to 591 s each on 32 vCPUs (AMD EPYC).", "dielectric-dependent r²SCAN hybrid single point of the defect in the dipole's cell, with a search for lower electronic states, in our DFT code (560 atoms): 54 s on one H200.", "dielectric-dependent r²SCAN hybrid single point of the host alone in the dipole's cell, with a search for lower electronic states, in our DFT code (560 atoms): 56 s on one H200.", "r²SCAN relaxation of the host alone in the perfect supercell, with a search for lower electronic states, in our DFT code (576 atoms): 321 s on 32 vCPUs (AMD EPYC).", "r²SCAN relaxation of the defect in the perfect supercell, with a search for lower electronic states, in our DFT code, 3 runs (576 atoms): 478 to 1,594 s each on 32 vCPUs (AMD EPYC).", "HSE06 single point of the defect in the perfect supercell, with a search for lower electronic states, in our DFT code (576 atoms): 44 s on one H200.", "HSE06 single point of the host alone in the perfect supercell, with a search for lower electronic states, in our DFT code (576 atoms): 47 s on one H100.", "dielectric-dependent r²SCAN hybrid single point of the defect in the perfect supercell, with a search for lower electronic states, in our DFT code (576 atoms): 55 s on one H200.", "dielectric-dependent r²SCAN hybrid single point of the host alone in the perfect supercell, with a search for lower electronic states, in our DFT code (576 atoms): 56 s on one H200."]}